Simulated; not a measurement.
{"material": "V(110) on LaAlO₃(10−10) (rhombohedral perovskite structure)", "family": "metal films on oxides and halides", "design": {"metal": "V(110)", "substrate": "LaAlO3(10-10)"}, "interface": "V(110) on LaAlO₃(10−10) (rhombohedral perovskite structure)", "metal_structure": "bcc", "model": "A clean film on a clean face, at 0 K. It is strained to a common cell with at least six of its atoms to a layer, and never to a smaller one or a multiple of that, even where the two lattices match, so it usually meets the face at many different sites. The work of adhesion is the work to part them, or twice the metal's surface energy if that is less. The contact angle follows from it by the Young–Dupré equation.", "method": "r²SCAN+rVV10 with PAW at 450 eV, in the DFT code. The learned potential PET-MAD searched for the face's reconstruction and the film's placing, and DFT relaxed the lowest that it found, with the ceramic's lower half held and the film's outer layers rigid. There is no dipole correction. Each material's crystal and surface energy, and an insulator's band edges, were calculated once beforehand, and aren't among this design's timed runs.", "check_against_measurements": {"summary": "The work of adhesion was compared with published wetting, mostly read at second hand (Harding 1970, Ogino 1973, Li 1992, Gladkikh 2015, and others). Nearly all is of liquid drops, whose works were divided by 0.78, the median ratio of the liquids' measured tensions to the calculated surface energies. On 46 pairs, changes were 0.73 J/m² off, against 0.84 for predicting none, but changes of substrate alone were no better than predicting none, and Fe, Co and Ni on silica came out about 1 J/m² too low. So the least change is supported only for a change of metal. A single contact angle, fitted to all pairs, does better, at 0.60. Pairs that reacted in the laboratory were left out, though some are allowed here, such as Ti on MgO. The angle was not scored, and the height and the barrier are unchecked. Three pairs that were found later, on Y₂O₃ and BaTiO₃, were missed by 0.4 to 0.6 J/m², and leave those figures nearly as they are. Only 16 of the listed crystals were compared, so the rest are unchecked, as are films of Sb, Bi and compounds.", "properties": {"work of adhesion": {"bar": "missed, with an error in a change of 0.73 J/m² where at most 0.45 was allowed, and 73% of signs right where 80% were needed", "least_change_taken_as_resolved": "0.8 J/m²"}}, "failed": {"a work of adhesion's change between two substrates": "an error in a change of 0.68 J/m², against a bar of 0.45 and 0.60 for predicting no change"}}, "caution": "Some of these results are doubtful; see the notes after them.", "work_of_adhesion_J_per_m2": 2.17, "work_to_part_J_per_m2": 2.17, "work_to_part_before_sides_relax_J_per_m2": 4.26, "work_to_part_by_PET_MAD_J_per_m2": 1.84, "given_back_as_sides_relax_J_per_m2": {"film": 0.35, "ceramic": 1.75}, "contact_angle_degrees": 105, "metal_surface_energy_J_per_m2": 2.92, "ceramic_surface_energy_mean_of_both_faces_J_per_m2": 1.86, "first_layer_above_highest_ceramic_atom_angstrom": 1.19, "first_layer_to_nearest_ceramic_atom": {"V–O": {"least_angstrom": 1.92, "mean_angstrom": 2.43, "film_atoms": 22, "film_atoms_near_the_least": 15, "near_means_within_angstrom": 0.35}, "V–La": {"least_angstrom": 2.69, "mean_angstrom": 3.39, "film_atoms": 22, "film_atoms_near_the_least": 6, "near_means_within_angstrom": 0.35}, "V–Al": {"least_angstrom": 2.68, "mean_angstrom": 3.19, "film_atoms": 22, "film_atoms_near_the_least": 9, "near_means_within_angstrom": 0.35}}, "in_the_top_angstrom_of_a_cell_of_the_bare_face": "2 O and 2 La", "area_angstrom2": 140.0, "film_principal_strains": [0.0245, -0.0079], "angle_as_laid_between_film_shortest_in_plane_bond_and_face_shortest_repeat_degrees": 42.5, "k_mesh": [3, 2, 1], "electron_barrier_with_HSE06_edges_eV": 1.34, "ceramic_HSE06_gap_on_its_mesh_eV": 5.29, "barrier_range_over_the_middle_atoms_eV": 0.56, "barrier_definition": "The bulk's HSE06 conduction edge, lined up on the electrostatic potential at the slab's middle atoms, less the slab's r²SCAN+rVV10 Fermi level. The range is the span of those atoms' line-ups. That span is between single sites of a thin, relaxed slab, and isn't the mean's error. In 173 test designs the innermost atoms alone moved the mean by at most about 0.25 eV.", "bulk_HSE06_and_r2SCAN_edges_seconds_on_16_CPUs": 36, "crystals": ["LaAlO₃ is indexed in R-3c, with a = 5.353 Å, c = 13.077 Å, as DFT relaxed it. It started from the Crystallography Open Database's entry 1521190, which PET-MAD relaxed first."], "structure_relaxed_by_PET_MAD": {"cell_angstrom": [[-4.056, 9.908, 0.0], [-12.102, -4.954, 0.0], [0.0, 0.0, 28.214]], "elements": ["O", "O", "O", "O", "O", "O", "La", "La", "La", "La", "Al", "Al", "Al", "Al", "O", "O", "O", "O", "O", "O", "O", "O", "O", "O", "O", "O", "La", "La", "La", "La", "Al", "Al", "Al", "Al", "O", "O", "O", "O", "O", "O", "O", "O", "O", "O", "O", "O", "La", "La", "La", "La", "Al", "Al", "Al", "Al", "O", "O", "O", "O", "O", "O", "O", "O", "O", "O", "O", "O", "La", "La", "La", "La", "Al", "Al", "Al", "Al", "O", "O", "O", "O", "O", "O", "O", "O", "O", "O", "O", "O", "La", "La", "La", "La", "Al", "Al", "Al", "Al", "O", "O", "O", "O", "O", "O", "O", "O", "O", "O", "O", "O", "La", "La", "La", "La", "Al", "Al", "Al", "Al", "O", "O", "O", "O", "O", "O", "V", "V", "V", "V", "V", "V", "V", "V", "V", "V", "V", "V", "V", "V", "V", "V", "V", "V", "V", "V", "V", "V", "V", "V", "V", "V", "V", "V", "V", "V", "V", "V", "V", "V", "V", "V", "V", "V", "V", "V", "V", "V", "V", "V", "V", "V", "V", "V", "V", "V", "V", "V", "V", "V", "V", "V", "V", "V", "V", "V", "V", "V", "V", "V", "V", "V", "V", "V", "V", "V", "V", "V", "V", "V", "V", "V", "V", "V", "V", "V", "V", "V", "V", "V", "V", "V", "V", "V"], "positions_angstrom": [[-9.143, -3.412, 5.501], [-11.171, 1.542, 5.501], [-4.887, 3.45, 5.5], [-6.915, 8.405, 5.5], [-2.165, 1.704, 6.619], [-4.193, 6.659, 6.619], [-11.232, 6.929, 6.414], [-9.204, 1.975, 6.414], [-1.154, -0.43, 6.414], [-3.182, 4.524, 6.414], [-4.099, -1.662, 6.667], [-6.127, 3.293, 6.667], [-14.195, 5.744, 6.666], [-12.167, 0.79, 6.666], [-8.427, -0.256, 6.62], [-10.455, 4.698, 6.62], [-12.676, -0.862, 6.94], [-14.704, 4.093, 6.94], [-5.618, -0.837, 6.94], [-7.646, 4.117, 6.94], [-6.52, 1.701, 7.312], [-8.548, 6.655, 7.312], [-11.534, -3.302, 7.31], [-13.562, 1.652, 7.31], [-11.018, 1.032, 8.05], [-13.046, 5.987, 8.05], [-4.028, 1.285, 8.011], [-6.056, 6.24, 8.011], [-10.05, -1.262, 8.011], [-12.078, 3.692, 8.011], [-1.026, 2.49, 7.869], [-3.054, 7.444, 7.869], [-7.066, -0.016, 7.87], [-9.094, 4.938, 7.87], [-3.108, -1.03, 8.05], [-5.136, 3.924, 8.05], [-7.554, -1.738, 8.636], [-9.582, 3.216, 8.636], [-2.582, 3.373, 8.636], [-4.61, 8.328, 8.636], [-1.46, 0.888, 8.992], [-3.488, 5.842, 8.992], [-8.498, 0.82, 8.993], [-10.526, 5.774, 8.993], [-5.961, 0.223, 9.473], [-7.989, 5.178, 9.473], [-11.146, -4.558, 9.594], [-13.174, 0.396, 9.594], [-9.148, 7.82, 9.595], [-7.12, 2.866, 9.595], [-12.11, 6.608, 9.596], [-10.082, 1.654, 9.596], [-2.006, -0.817, 9.596], [-4.034, 4.137, 9.596], [-12.173, -1.861, 9.473], [-14.201, 3.093, 9.473], [-4.518, 2.408, 10.194], [-6.546, 7.362, 10.194], [-9.612, -2.408, 10.194], [-11.64, 2.546, 10.194], [-10.559, 0.062, 10.514], [-12.611, 5.016, 10.499], [-3.46, -0.015, 10.496], [-5.492, 4.928, 10.515], [-2.987, 4.408, 11.118], [-5.018, 9.3, 11.177], [-8.044, -0.427, 11.016], [-10.069, 4.566, 11.018], [-2.012, 2.083, 11.022], [-4.018, 7.031, 10.966], [-5.035, 0.798, 11.041], [-7.058, 5.782, 11.068], [-11.109, -1.638, 11.042], [-13.139, 3.335, 11.066], [-7.117, -2.771, 11.128], [-9.144, 2.234, 11.11], [-11.627, -3.327, 11.72], [-13.602, 1.626, 11.778], [-6.577, 1.669, 11.773], [-8.625, 6.593, 11.761], [-5.525, -0.823, 11.889], [-7.508, 4.152, 11.976], [-12.597, -0.807, 11.913], [-14.656, 4.086, 11.946], [-10.134, -1.396, 12.797], [-12.158, 3.636, 12.781], [-3.027, -1.174, 12.724], [-5.026, 3.7, 12.72], [-13.086, 6.222, 12.727], [-11.074, 1.218, 12.684], [-16.171, 4.972, 12.703], [-14.178, -0.016, 12.678], [-6.068, -2.487, 12.687], [-8.139, 2.462, 12.686], [-4.154, 1.286, 12.777], [-6.162, 6.438, 12.704], [-8.626, 0.746, 13.217], [-10.571, 5.741, 13.348], [-1.58, 0.921, 13.229], [-3.602, 5.89, 13.225], [-2.576, 3.319, 13.424], [-4.535, 8.429, 13.779], [-7.577, -1.624, 13.405], [-9.609, 3.283, 13.433], [-7.104, 2.755, 14.268], [-8.961, 7.853, 14.159], [-12.195, -2.082, 13.956], [-14.145, 2.797, 14.032], [-6.143, 0.398, 13.952], [-8.092, 5.268, 14.076], [-9.016, -0.771, 14.162], [-11.005, 4.15, 14.116], [-2.972, 1.698, 14.182], [-4.974, 6.709, 14.05], [-11.004, -4.319, 14.129], [-13.166, 0.463, 14.262], [-4.543, 2.588, 15.182], [-5.588, 5.336, 15.039], [-10.619, 0.139, 15.079], [-12.561, 5.958, 15.211], [-17.69, 9.929, 16.155], [-15.153, 8.625, 16.496], [-19.272, 7.982, 16.498], [-17.128, 6.632, 16.567], [-14.848, 5.585, 16.05], [-23.734, 7.374, 16.15], [-21.14, 6.109, 16.518], [-19.01, 4.812, 16.393], [-16.782, 3.728, 15.989], [-14.351, 2.751, 16.679], [-15.78, 11.383, 16.196], [-25.368, 5.514, 16.468], [-23.172, 4.23, 16.614], [-20.796, 3.033, 16.029], [-18.441, 1.855, 16.407], [-20.123, 10.763, 16.459], [-25.057, 2.433, 16.424], [-22.799, 1.308, 16.293], [-20.461, 0.198, 16.746], [-21.863, 8.852, 16.335], [-24.522, -0.474, 16.452], [-26.234, 8.28, 16.459], [-17.972, 11.117, 18.465], [-15.555, 10.024, 18.397], [-19.81, 9.336, 18.466], [-17.359, 8.215, 18.466], [-15.021, 7.046, 18.462], [-24.016, 8.611, 18.501], [-21.582, 7.5, 18.47], [-19.209, 6.374, 18.495], [-16.888, 5.233, 18.398], [-14.523, 4.161, 18.472], [-12.112, 2.986, 18.479], [-25.864, 6.858, 18.471], [-23.417, 5.731, 18.464], [-21.043, 4.542, 18.475], [-18.707, 3.431, 18.416], [-16.366, 2.314, 18.446], [-25.284, 3.932, 18.507], [-22.938, 2.764, 18.439], [-20.562, 1.677, 18.492], [-18.154, 0.496, 18.481], [-24.785, 0.986, 18.473], [-22.445, -0.148, 18.501], [-17.702, 9.647, 20.61], [-15.314, 8.521, 20.61], [-19.534, 7.845, 20.61], [-17.146, 6.719, 20.61], [-14.758, 5.593, 20.61], [-23.753, 7.17, 20.61], [-21.365, 6.044, 20.61], [-18.977, 4.918, 20.61], [-16.59, 3.792, 20.61], [-14.202, 2.666, 20.61], [-15.87, 11.448, 20.61], [-25.585, 5.368, 20.61], [-23.197, 4.242, 20.61], [-20.809, 3.116, 20.61], [-18.421, 1.99, 20.61], [-20.09, 10.773, 20.61], [-25.029, 2.441, 20.61], [-22.641, 1.315, 20.61], [-20.253, 0.189, 20.61], [-21.921, 8.971, 20.61], [-24.472, -0.487, 20.61], [-26.141, 8.296, 20.61], [-17.98, 11.11, 22.714], [-15.592, 9.984, 22.714], [-19.812, 9.309, 22.714], [-17.424, 8.183, 22.714], [-15.036, 7.057, 22.714], [-24.031, 8.633, 22.714], [-21.643, 7.508, 22.714], [-19.256, 6.382, 22.714], [-16.868, 5.256, 22.714], [-14.48, 4.13, 22.714], [-12.092, 3.004, 22.714], [-25.863, 6.832, 22.714], [-23.475, 5.706, 22.714], [-21.087, 4.58, 22.714], [-18.699, 3.454, 22.714], [-16.312, 2.328, 22.714], [-25.307, 3.904, 22.714], [-22.919, 2.778, 22.714], [-20.531, 1.652, 22.714], [-18.143, 0.527, 22.714], [-24.751, 0.977, 22.714], [-22.363, -0.149, 22.714]]}, "structure_relaxed_by_DFT": {"cell_angstrom": [[-4.056, 9.908, 0.0], [-12.102, -4.954, 0.0], [0.0, 0.0, 28.214]], "elements": ["O", "O", "O", "O", "O", "O", "La", "La", "La", "La", "Al", "Al", "Al", "Al", "O", "O", "O", "O", "O", "O", "O", "O", "O", "O", "O", "O", "La", "La", "La", "La", "Al", "Al", "Al", "Al", "O", "O", "O", "O", "O", "O", "O", "O", "O", "O", "O", "O", "La", "La", "La", "La", "Al", "Al", "Al", "Al", "O", "O", "O", "O", "O", "O", "O", "O", "O", "O", "O", "O", "La", "La", "La", "La", "Al", "Al", "Al", "Al", "O", "O", "O", "O", "O", "O", "O", "O", "O", "O", "O", "O", "La", "La", "La", "La", "Al", "Al", "Al", "Al", "O", "O", "O", "O", "O", "O", "O", "O", "O", "O", "O", "O", "La", "La", "La", "La", "Al", "Al", "Al", "Al", "O", "O", "O", "O", "O", "O", "V", "V", "V", "V", "V", "V", "V", "V", "V", "V", "V", "V", "V", "V", "V", "V", "V", "V", "V", "V", "V", "V", "V", "V", "V", "V", "V", "V", "V", "V", "V", "V", "V", "V", "V", "V", "V", "V", "V", "V", "V", "V", "V", "V", "V", "V", "V", "V", "V", "V", "V", "V", "V", "V", "V", "V", "V", "V", "V", "V", "V", "V", "V", "V", "V", "V", "V", "V", "V", "V", "V", "V", "V", "V", "V", "V", "V", "V", "V", "V", "V", "V", "V", "V", "V", "V", "V", "V"], "positions_angstrom": [[-9.143, -3.412, 5.501], [-11.171, 1.542, 5.501], [-4.887, 3.45, 5.5], [-6.915, 8.405, 5.5], [-2.165, 1.704, 6.619], [-4.193, 6.659, 6.619], [-11.232, 6.929, 6.414], [-9.204, 1.975, 6.414], [-1.154, -0.43, 6.414], [-3.182, 4.524, 6.414], [-4.099, -1.662, 6.667], [-6.127, 3.293, 6.667], [-14.195, 5.744, 6.666], [-12.167, 0.79, 6.666], [-8.427, -0.256, 6.62], [-10.455, 4.698, 6.62], [-12.676, -0.862, 6.94], [-14.704, 4.093, 6.94], [-5.618, -0.837, 6.94], [-7.646, 4.117, 6.94], [-6.52, 1.701, 7.312], [-8.548, 6.655, 7.312], [-11.534, -3.302, 7.31], [-13.562, 1.652, 7.31], [-11.018, 1.032, 8.05], [-13.046, 5.987, 8.05], [-4.028, 1.285, 8.011], [-6.056, 6.24, 8.011], [-10.05, -1.262, 8.011], [-12.078, 3.692, 8.011], [-1.026, 2.49, 7.869], [-3.054, 7.444, 7.869], [-7.066, -0.016, 7.87], [-9.094, 4.938, 7.87], [-3.108, -1.03, 8.05], [-5.136, 3.924, 8.05], [-7.554, -1.738, 8.636], [-9.582, 3.216, 8.636], [-2.582, 3.373, 8.636], [-4.61, 8.328, 8.636], [-1.46, 0.888, 8.992], [-3.488, 5.842, 8.992], [-8.498, 0.82, 8.993], [-10.526, 5.774, 8.993], [-5.961, 0.223, 9.473], [-7.989, 5.178, 9.473], [-11.146, -4.558, 9.594], [-13.174, 0.396, 9.594], [-9.148, 7.82, 9.595], [-7.12, 2.866, 9.595], [-12.11, 6.608, 9.596], [-10.082, 1.654, 9.596], [-2.006, -0.817, 9.596], [-4.034, 4.137, 9.596], [-12.173, -1.861, 9.473], [-14.201, 3.093, 9.473], [-4.518, 2.408, 10.194], [-6.546, 7.362, 10.194], [-9.612, -2.408, 10.194], [-11.64, 2.546, 10.194], [-10.565, 0.067, 10.511], [-12.611, 5.019, 10.5], [-3.463, -0.012, 10.488], [-5.49, 4.932, 10.508], [-2.976, 4.405, 11.11], [-5.017, 9.287, 11.154], [-8.063, -0.43, 11.033], [-10.08, 4.553, 11.041], [-2.039, 2.082, 11.036], [-4.037, 7.021, 10.998], [-5.045, 0.804, 11.052], [-7.059, 5.773, 11.069], [-11.118, -1.635, 11.052], [-13.145, 3.332, 11.069], [-7.116, -2.755, 11.105], [-9.139, 2.248, 11.095], [-11.646, -3.341, 11.692], [-13.61, 1.621, 11.763], [-6.6, 1.654, 11.754], [-8.631, 6.585, 11.732], [-5.521, -0.836, 11.88], [-7.497, 4.15, 11.972], [-12.599, -0.805, 11.916], [-14.658, 4.082, 11.916], [-10.151, -1.406, 12.762], [-12.164, 3.633, 12.778], [-3.041, -1.185, 12.713], [-5.045, 3.718, 12.787], [-13.096, 6.222, 12.724], [-11.084, 1.215, 12.713], [-16.177, 4.948, 12.679], [-14.171, -0.011, 12.684], [-6.071, -2.499, 12.671], [-8.13, 2.462, 12.686], [-4.182, 1.306, 12.747], [-6.158, 6.435, 12.696], [-8.662, 0.738, 13.192], [-10.6, 5.728, 13.285], [-1.605, 0.893, 13.202], [-3.612, 5.878, 13.221], [-2.578, 3.308, 13.403], [-4.533, 8.418, 13.716], [-7.598, -1.639, 13.373], [-9.61, 3.301, 13.394], [-7.099, 2.735, 14.264], [-8.972, 7.795, 14.148], [-12.223, -2.135, 13.947], [-14.168, 2.823, 14.037], [-6.169, 0.34, 13.959], [-8.086, 5.307, 14.079], [-9.059, -0.783, 14.15], [-10.995, 4.162, 14.105], [-3.017, 1.693, 14.164], [-4.979, 6.72, 14.06], [-10.998, -4.352, 14.093], [-13.169, 0.495, 14.271], [-4.541, 2.606, 15.147], [-5.568, 5.313, 15.038], [-10.627, 0.128, 15.046], [-12.568, 5.901, 15.213], [-17.709, 9.899, 16.205], [-15.067, 8.589, 16.459], [-19.269, 8.001, 16.496], [-17.061, 6.777, 16.623], [-14.806, 5.612, 16.042], [-23.745, 7.316, 16.185], [-21.056, 6.092, 16.479], [-18.918, 4.87, 16.395], [-16.759, 3.743, 16.085], [-14.398, 2.74, 16.72], [-15.781, 11.357, 16.215], [-25.384, 5.503, 16.474], [-23.117, 4.346, 16.653], [-20.737, 3.042, 16.067], [-18.429, 1.826, 16.434], [-20.155, 10.734, 16.456], [-24.996, 2.444, 16.427], [-22.764, 1.327, 16.333], [-20.464, 0.195, 16.774], [-21.876, 8.808, 16.36], [-24.495, -0.509, 16.458], [-26.284, 8.265, 16.488], [-17.962, 11.117, 18.458], [-15.536, 10.012, 18.409], [-19.775, 9.323, 18.475], [-17.343, 8.229, 18.483], [-14.956, 7.064, 18.456], [-23.997, 8.6, 18.478], [-21.567, 7.491, 18.484], [-19.145, 6.378, 18.486], [-16.839, 5.244, 18.409], [-14.484, 4.17, 18.491], [-12.081, 2.957, 18.467], [-25.831, 6.841, 18.485], [-23.395, 5.723, 18.474], [-20.966, 4.552, 18.453], [-18.662, 3.44, 18.425], [-16.367, 2.333, 18.448], [-25.233, 3.924, 18.493], [-22.885, 2.781, 18.444], [-20.5, 1.693, 18.492], [-18.118, 0.471, 18.489], [-24.741, 0.982, 18.492], [-22.416, -0.145, 18.481], [-17.666, 9.64, 20.531], [-15.278, 8.514, 20.531], [-19.497, 7.838, 20.531], [-17.11, 6.712, 20.531], [-14.722, 5.586, 20.531], [-23.717, 7.162, 20.531], [-21.329, 6.036, 20.531], [-18.941, 4.91, 20.531], [-16.554, 3.784, 20.531], [-14.166, 2.659, 20.531], [-15.834, 11.441, 20.531], [-25.549, 5.361, 20.531], [-23.161, 4.235, 20.531], [-20.773, 3.109, 20.531], [-18.385, 1.983, 20.531], [-20.053, 10.765, 20.531], [-24.992, 2.433, 20.531], [-22.605, 1.308, 20.531], [-20.217, 0.182, 20.531], [-21.885, 8.964, 20.531], [-24.436, -0.494, 20.531], [-26.105, 8.288, 20.531], [-17.944, 11.103, 22.635], [-15.556, 9.977, 22.635], [-19.776, 9.302, 22.635], [-17.388, 8.176, 22.635], [-15.0, 7.05, 22.635], [-23.995, 8.626, 22.635], [-21.607, 7.5, 22.635], [-19.219, 6.374, 22.635], [-16.832, 5.248, 22.635], [-14.444, 4.122, 22.635], [-12.056, 2.996, 22.635], [-25.827, 6.825, 22.635], [-23.439, 5.699, 22.635], [-21.051, 4.573, 22.635], [-18.663, 3.447, 22.635], [-16.276, 2.321, 22.635], [-25.271, 3.897, 22.635], [-22.883, 2.771, 22.635], [-20.495, 1.645, 22.635], [-18.107, 0.519, 22.635], [-24.714, 0.97, 22.635], [-22.327, -0.156, 22.635]]}, "notes_on_the_results": {"warnings": ["This interface has reacted: the film has pulled 1 O out of place, breaking each one's shortest bond to the ceramic. So these works are not those of an intact interface."]}, "run_times": ["search of a film's placings with PET-MAD (208 atoms): 452 s on 16 vCPUs (AMD EPYC).", "r²SCAN+rVV10 relaxation of a slab, 6 runs (88 to 208 atoms): 57 to 1,352 s each on 16 vCPUs (AMD EPYC, Intel Xeon).", "r²SCAN+rVV10 levels of a slab (208 atoms): 287 s on 16 vCPUs (AMD EPYC)."]}